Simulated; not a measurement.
{"formula": "InAlP2Se8", "space_group": "P222", "property": "Pockels effect", "method": {"name": "r²SCAN perturbation theory for χ⁽²⁾, the Raman tensors and the Born charges, and r²SCAN+rVV10 finite displacements for the vibrations at Γ, in a clamped cell at 0 K and at low optical frequency", "program": "The DFT code, with our own scripts for combining those by Veithen, Gonze and Ghosez's formula", "known_error": "In our tests on ten bulk crystals with gaps over 1.5 eV in r²SCAN, a main entry was typically 16% from the measured one and 0.6 to 1.3 times it, but three or four times off against films of AlN and GaN, and other entries were rougher."}, "notes": ["r is in Voigt's notation, with x, y and z along a, b and c. Symmetry gives the entries that aren't listed, and all change sign in the inverted crystal.", "Each largest value is over all polarisations of the light and directions of the field. The field's sense, which isn't given, is the one that makes r positive, and its parts' signs follow that.", "A field E changes the refractive index n by −n³rE/2.", "The remaining notes are on the crystal's structure and ground state.", "The gap in r²SCAN+rVV10 is typically 20 to 30% too narrow, by our tests."], "caution": "The crystal's structure or ground state is in some doubt; see the notes after the results.", "values": {"largest_r_pm_per_V": 3.91, "largest_n3r_pm_per_V": 44.0, "largest_n3r_over_the_permittivity_along_the_field_pm_per_V": 6.21, "of_the_largest_r": {"light_polarised": "at θ = 45° from z and φ = 90° from x", "field": "along a", "electrons_part_pm_per_V": 1.69, "ions_part_pm_per_V": 2.22, "clamped_permittivity_along_the_field": 7.09, "vibrations_that_give_most": [{"frequency_cm-1": 68, "part_pm_per_V": 1.07, "kinetic_energy": "82% on Se and 14% on In"}, {"frequency_cm-1": 35, "part_pm_per_V": 0.89, "kinetic_energy": "57% on Se and 37% on In"}]}, "r_pm_per_V": {"r41": -3.91, "r52": -2.33, "r63": -1.86}, "electrons_parts_pm_per_V": {"r41": -1.69, "r52": -1.68, "r63": -1.6}, "ions_parts_pm_per_V": {"r41": -2.22, "r52": -0.65, "r63": -0.26}, "refractive_indices_for_light_polarised": {"along a": 2.276, "along b": 2.269, "along c": 2.212}}, "structure": {"cell": {"a": 6.009, "b": 6.404, "c": 9.333}, "sites": [["In", "1a", 0, 0, 0], ["Al", "1g", 0, 0.5, 0.5], ["P", "1c", 0, 0.5, 0], ["P", "1h", 0.5, 0.5, 0.5], ["Se", "4u", 0.2202, 0.2906, 0.1293], ["Se", "4u", 0.2709, 0.2908, 0.6208]], "relaxed_in": "r²SCAN+rVV10", "starting_structure": "a calculated one, made by putting other elements into a structure from the Materials Project or the Crystallography Open Database and relaxing it with the learned potential PET-OMat"}, "ground_state": {"method": "r²SCAN+rVV10", "program": "dft", "energy_above_hull_meV_per_atom": 81, "magnetic_order": "none"}, "notes_on_the_results": {"notes": ["The electrons' response keeps r²SCAN's own gap, which is about 2.0 eV on its k-mesh, though a mesh can miss the band edges. The cell is clamped, as above its acoustic resonances, so the part that a piezoelectric strain adds is left out.", "The product n³r is largest for about the same light and field as r.", "The ratio of n³r to the clamped permittivity along the field is largest for about the same light and field as r.", "The remaining notes are on the crystal's structure and ground state.", "In a separate calculation of its elastic constants at 0 K, a strain lowered the structure's energy, so it came out mechanically unstable. These values are for it undistorted."]}, "run_times": {"this_property": ["r²SCAN DFPT Raman tensors and χ⁽²⁾ with their ground state (12 atoms, 48 k-points, further k-points of its own for the field's response): 84 s on 16 vCPUs (Intel Xeon).", "r²SCAN+rVV10 finite-difference Γ-point phonons with their ground state (12 atoms, 54 k-points): 8.1 min on 4 vCPUs (Intel Xeon 6975P-C).", "r²SCAN DFPT permittivity and Born charges with their ground state (12 atoms, 54 k-points, further k-points of its own for the field's response): 81 s on 4 vCPUs (Intel Xeon 6975P-C).", "Together these used 60 vCPU-minutes."]}}